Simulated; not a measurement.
{"formula": "Ca2MgCu2", "space_group": "Immm", "property": "plasma frequency and Fermi velocity", "method": {"name": "r²SCAN", "program": "The DFT code and BoltzTraP2 26.3.1", "known_error": "In our tests on 28 metals, its plasma frequencies missed the measured ones by 13% in the median and were mostly too high, most of all in the magnets Fe and FeSn, at 1.7 and 2.6 times the measured."}, "notes": ["BoltzTraP2 interpolated the bands from 832 irreducible k-points. The sums over the Fermi surface are at 300 K, without spin–orbit coupling. The plasma frequency is Drude's, unscreened. All electrons are taken to have one mean free path λ, which isn't calculated. Correlations that make electrons heavier are left out."], "values": {"plasma_frequency_eV": 5.29, "rms_fermi_velocity_1e5_m_per_s": 6.32, "resistivity_times_mean_free_path_1e-16_ohm_m2": 12.0, "lowest_plasma_frequency_eV": 4.68, "highest_plasma_frequency_eV": 5.57, "resistivity_times_mean_free_path_along_best_axis_1e-16_ohm_m2": 10.8, "resistivity_times_mean_free_path_along_worst_axis_1e-16_ohm_m2": 14.3}, "structure": {"cell": {"a": 4.283, "b": 6.006, "c": 8.917}, "sites": [["Ca", "4i", 0, 0, 0.2962], ["Mg", "2b", 0, 0.5, 0.5], ["Cu", "4g", 0, 0.2942, 0]], "relaxed_in": "r²SCAN", "starting_structure": "a calculated one from the Alexandria database"}, "ground_state": {"method": "r²SCAN", "program": "dft", "energy_above_hull_meV_per_atom": 19, "magnetic_order": "none"}, "notes_on_the_results": {"notes": ["The plasma frequency is 5.57 eV along b, 5.57 along a and 4.68 along c, with a root mean square of 5.29. On their own k-mesh, these sums have 0.61 states per eV and atom at the Fermi level.", "The resistivity times λ is 10.8 × 10⁻¹⁶ Ω m² along b, 11.3 along a and 14.3 along c, with a harmonic mean of 12.0."]}, "run_times": {"this_property": ["r²SCAN single point with band energies, 2 runs (5 atoms, 576 k-points): 21 s (bands at 136 k-points) and 23 s (bands at 298 k-points) on 4 vCPUs (AMD EPYC).", "r²SCAN single point with band energies, 3 runs (5 atoms, 576 k-points): from 9 s (bands at 832 k-points) to 11 s (bands at 320 k-points) on 16 vCPUs (AMD EPYC), summing to 31 s.", "BoltzTraP2, band interpolation and Boltzmann transport, 3 runs (5 atoms): from 9 s (4 bands, 298 irreducible k-points) to 18 s (5 bands, 832 irreducible k-points) on 4 vCPUs (AMD EPYC), summing to 37 s.", "Together these used 14 vCPU-minutes."]}}